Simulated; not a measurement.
{"fragment": "PtI", "formula": "PtI", "face": "PtSi(011)", "about": "Part of a network of reactions for the thermal atomic layer deposition of PtSi on itself. The slab was cut from the crystal at rev-vdW-DF2's lattice (a = 5.657, b = 3.626, c = 5.967 Å), and is 8.2 Å thick, with its lowest 50% of atoms held and Si outermost. In rev-vdW-DF2 it had the lowest surface energy of 37 endings of 9 low-index faces that aren't polar, each in its smallest cell, at chemical potentials midway between those of the film's equilibria with its two neighbouring solids. In rev-vdW-DF2's tests of this slab with Cl, CO and an adatom, a finer k-mesh than the energies' moved an energy of adsorption by up to 0.02 eV (1.4%), and more held layers by 0.11 eV (9.7%), where the percentages are of those energies' mean size.", "method": "Plane-wave PAW DFT. rev-vdW-DF2 made the structures and vibrations, from starts that learned potentials proposed, and r²SCAN+rVV10, optB88-vdW and RPBE are single points on those structures. optB88-vdW is close kin to rev-vdW-DF2, so their agreement shows little, and RPBE has no dispersion, so it binds large fragments too weakly. A star marks what is adsorbed. Each fragment is alone in its cell on a clean face, where a film that grows is crowded and rough. Energies are electronic, with no zero-point energy unless they say so. The slab is Pt48Si48, with its lowest 48 atoms held, in a cell of 1.58 nm² by 25 Å, with a dipole correction. Its k-mesh is 2×2 shifted for structures and 2×2 shifted for energies, which are extrapolated from a Gaussian smearing of 0.2 eV. Each energy had a search for lower electronic states. rev-vdW-DF2's also tested for a magnet, and the other methods have spin only where it found one. Free molecules and solids were relaxed in rev-vdW-DF2 too, in cells and meshes of their own, and each method has one cutoff for them and the slab. Atoms count as bonded within 1.22 times the sum of their covalent radii plus 0.1 Å, and hollows of different stacking aren't told apart. Wavenumbers are with the slab held still, so by the reduced mass the stretch of a bond to one of its atoms is too low, by up to about half where that atom is much the lighter.", "search": "The learned potential PET-MAD relaxed 40 starts, which were made by docking it at random sites. It then tried 16 changes to the lowest. Another learned potential relaxed 48 more starts. DFT relaxed 4 of the proposed structures.", "known_errors": ["Against 9 binding energies of H, O and small molecules on Ru, Rh and Ir, derived from measurements, the mean absolute error was 0.33 eV (29% of the mean size) in rev-vdW-DF2, 0.49 (43%) in r²SCAN+rVV10, 0.33 (29%) in optB88-vdW and 0.29 (25%) in RPBE. In rev-vdW-DF2, all of them were too strong. RPBE's error is mostly that of NH₃ and two alkanes, which it binds too weakly or not at all. In rev-vdW-DF2, 7 differences between them of over 0.2 eV (0.61 on average) were 25% off, and 100% had the right sign. So rev-vdW-DF2 missed our pass mark (0.2 eV and 25%, with differences under 50% off and 85% right in sign). Trends between faces are barely tested. No measured case had a halogen, a precursor or a large ligand, or was on Mo or a compound.", "In all 26 whole reactions that were checked against tabulated enthalpies (of metal halides, carbonyls and RuO₄), all four methods put the way from the gaseous precursor to the film too far uphill, by a mean 1.6 to 1.9 eV a molecule (47% to 57% of the mean size). Their spread doesn't show this error, and how it's shared among the steps is unknown.", "A random 75 early fragments were searched again, about three times as hard and from another seed. In rev-vdW-DF2 that found a state over 0.1 eV lower (3% of a mean formation energy) in 6 of them, by at most 0.8 eV. The larger ones among them had had about 50 to 65 starts on PET-MAD, where later ones have 112."], "formation_energy_eV": {"reaction": "Pt(solid) + HI(g) → PtI* + 0.5 H2(g)", "rev-vdW-DF2": -1.25, "r²SCAN+rVV10": -1.42, "optB88-vdW": -1.3, "RPBE": -1.36, "range": "0.17 eV, 13% of their mean size (0.17 eV without RPBE)", "signs": "agree"}, "in_rev-vdW-DF2": {"bonded": "Pt to 2 Pt and 2 Si", "bonds_to_the_slab_Å": {"Pt1–Si(s)": [2.3, 2.31], "Pt1–Pt(s)": [2.85, 2.93]}, "own_bonds_Å": {"Pt1–I2": 2.53}, "bader_charge_e": -0.89, "bader_charges_e": {"Pt1": -0.75, "I2": -0.14}, "work_function_eV": {"clean": 5.07, "with_it": 5.37}, "d_band_centre_of_the_bonded_atoms_when_clean_eV": -3.4, "largest_move_of_a_slab_atom_Å": 0.08, "wavenumbers_cm-1": "13 17 41 99 118 211", "poses_and_their_eV_above_it_on_the_structures_mesh": [["Pt to 2 Pt and 2 Si", 0.0], ["Pt to 4 Pt and 2 Si; I to 1 Si", 0.08]], "structure_Å": "Pt1 0.00 0.00 1.38; I2 -0.26 0.06 3.89; Pt(s) 1.19 -0.39 -1.18; Pt(s) -1.57 0.52 -1.04; Si(s) 0.46 1.76 -0.06; Si(s) -0.78 -1.65 -0.03"}, "run_times": ["a search for a fragment's poses with the learned potential PET-MAD (98 atoms): 141 s on 16 vCPUs (Intel Xeon).", "relaxations with a learned potential, and not DFT (98 atoms): 5 s on one shared H100.", "rev-vdW-DF2 relaxation of a slab, 5 runs (96 to 98 atoms): 43 to 580 s each on 16 vCPUs (AMD EPYC, Intel Xeon).", "rev-vdW-DF2 single point on a slab, with a search for lower electronic states, 4 runs (96 to 98 atoms): 25 to 441 s each on 16 vCPUs (AMD EPYC, Intel Xeon).", "r²SCAN+rVV10 single point on a slab, with a search for lower electronic states, 2 runs (96 to 98 atoms): 137 to 690 s each on 16 vCPUs (AMD EPYC, Intel Xeon).", "optB88-vdW single point on a slab, with a search for lower electronic states, 2 runs (96 to 98 atoms): 42 to 126 s each on 16 vCPUs (AMD EPYC, Intel Xeon).", "RPBE single point on a slab, with a search for lower electronic states, 2 runs (96 to 98 atoms): 25 to 32 s each on 16 vCPUs (AMD EPYC).", "rev-vdW-DF2 force constants of an adsorbate by finite differences in the DFT code (98 atoms): 544 s on 16 vCPUs (Intel Xeon)."]}